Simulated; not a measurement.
{"formula": "ZnGaSb2", "space_group": "I-42d", "property": "Mössbauer parameters", "of": {"nucleus": "121Sb"}, "method": {"name": "r²SCAN+rVV10", "program": "dft", "known_error": "In our tests its isomer shifts missed 16 measured ones by 0.5 mm/s on average, and its quadrupole couplings missed 83 measured ones of various elements, three of them Sb's, by 10% in the median."}, "notes": ["The parameters are for atoms at rest. Velocities are for the γ ray of 37.13 keV. The coupling is eQVzz, for the ground level's tabulated quadrupole moment Q of −543 mb (Stone, IAEA, INDC(NDS)-0833, 2021).", "The isomer shift is against InSb, from the density at the nucleus by a straight line that is fitted to the measured shifts of 16 sites. In our tests that line put InSb itself at +0.47 mm/s, and not at zero. How well it ranks similar crystals hasn't been tested.", "Spin–orbit coupling is left out, which can move the gradients at and beside Sb. In our tests it moved some heavy elements' by next to nothing, and Bi's in Bi₂Se₃ by over half."], "structure": {"cell": {"a": 6.076, "c": 12.024}, "sites": [["Zn", "4a", 0, 0, 0], ["Ga", "4b", 0, 0, 0.5], ["Sb", "8d", 0.2459, 0.25, 0.125]], "relaxed_in": "r²SCAN+rVV10", "starting_structure": "a calculated one from the Alexandria database"}, "values": {"sites": {"Sb": {"isomer_shift_mm_per_s": 0.1, "quadrupole_coupling_mm_per_s": -2.53, "Vzz_1e21_V_per_m2": 5.77, "asymmetry": 0.78, "Vzz_axis": "at 89° to its shortest bond (to Zn)"}}}, "ground_state": {"method": "r²SCAN+rVV10", "program": "dft", "energy_above_hull_meV_per_atom": 82, "magnetic_order": "none"}, "notes_on_the_results": {"notes": ["By Löwdin's projections, Sb's valence shell holds 1.62 s and 3.71 p electrons, of which the p orbital along the axis of Vzz holds 1.10 electrons, and the two across it 1.30 each on average. These counts move charge from anions to cations, so they compare only between sites with like neighbours, and to about 0.03 electron. In our tests such counts followed large changes of a gradient, but not always those of about 10%. In a few test crystals an s electron was worth about −19 mm/s of shift, and a p electron +1."]}, "run_times": {"this_property": ["r²SCAN+rVV10 single point with electric field gradients, 2 runs (8 atoms): 10 s (864 k-points) and 23 s (2,025 k-points) on 16 vCPUs.", "r²SCAN+rVV10 single point (8 atoms, 432 k-points): 42 s on 4 vCPUs (Intel Xeon).", "Together these used 12 vCPU-minutes."]}}